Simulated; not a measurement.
{"film": "amorphous In–Ga oxide (In:Ga = 1:5)", "defect": "one added H", "method": "Plane-wave PAW DFT in VASP 6.6.1, with the potentials In_d, Ga_d_GW, Zn, O and H, at 450 eV, in a periodic amorphous cell of about 72 metal atoms, made self-consistent at the one k-point (¼, ¼, ¼). Each run begins with a rough one in PBEsol, which in a charged cell gives a BRMIX warning, as it starts from neutral atoms. Every run is a single point at a structure that r²SCAN relaxed in our DFT code, in a cell that a learned potential had quenched. A defect's structure is a minimum from a search about one site. It needn't be the lowest there, nor its charge the stable one. The cell has one defect for about 100 O, and a uniform background cancels any charge. Its O are matched to the perfect film's by the least movement, which also names any vacant site, and a distance from the defect is from the nearest of that site and its H. r²SCAN and LAK are meta-GGAs, and HSE06 is a screened hybrid. A shift is a core electron's binding energy, as XPS sees it, less its element's mean in the perfect cell. An initial-state shift has no hole, and is that of the depth of r²SCAN's 1s level, for the metals too. A shift with the hole comes from the cost in total energy of taking an electron from one atom's O 1s, In 3d, Ga 2p or Zn 2p shell and out of the cell, while the valence electrons relax, without spin, and the atoms and the other core electrons are held. That cost less the 1s level's depth is set against its mean over eight O, or two atoms of that metal, drawn at random from the perfect cell, and the difference is added to the initial-state shift. A defect's cell is aligned with the perfect one on the levels of the half of the atoms that lie furthest from the defect. The atoms described are any hydroxyl's O, the nearest metal to any H on metal and, where electrons are trapped, the nearby metal or pair of metals whose spheres gain most s electrons in r²SCAN. Beside an H, those must also match the metals that hold the electrons in our DFT code. If that leaves no O or no metal, the most changed one is added, which is that within 4 Å whose 1s level the defect moves most, up or down. In, Ga and Zn count as bonded to O within 2.65, 2.35 and 2.5 Å, and to H within 2.45, 2.2 and 2.25, and H to O within 1.3.", "film's_making": "The film is modelled by 8 cubic, periodic and stoichiometric cells of 180 atoms, with no surface and no hydrogen of their own. A learned potential cooled each from a melt, at 10 K/ps from 1,900 to 700 K, at no pressure. r²SCAN relaxed the cells to zero pressure, though a cube keeps a shear stress of about 1 GPa, and aged them: it put a vacancy (neutral, and +2) or a proton at each O, or a hydride beside each metal atom, relaxed, undid that and relaxed again, and kept any form that was over 0.04 eV lower with no O–O or metal–metal bond. A wider search can still find lower ones. A sputtered or ALD film isn't made so, and its structure may differ.", "known_errors": "An initial-state shift can have the wrong sign beside a defect: in our first 450 or so defects, r²SCAN's hole added 0.4 to 1.0 eV at a hydroxyl, and took 0.3 to 1.0 eV from a metal with trapped electrons, 0.2 ± 0.1 from a hydride's metal and 0.1 ± 0.2 from an O beside a vacancy. Beside a charged defect that was alone, with no free carriers, the shifts would be roughly 0.2 eV higher for each positive charge and lower for each negative one, which can be 100% of them, and that isn't added. The few drawn atoms leave the zero of the shifts with a hole unsure by about 0.04 eV, or 8% of a shift of 0.5 eV. In five defects' cells, a cutoff of 600 eV or four k-points moved r²SCAN's shifts by at most 0.01 eV, or 2% of their mean size. Between gases, such shifts were within about 5% of those of PySCF with all electrons, though each metal had only two or three gases. No larger cell was tried, and no second code has repeated a film.", "lab_check": "Against hydroxyls' measured O 1s shifts in eight crystalline hydroxides and oxyhydroxides, r²SCAN's were 14% (0.16 eV) off on average, mostly too small, which passes our bar of 25%. LAK's and HSE06's were 12% off. In amorphous InGaZnO₄, ZnGa₂O₄ and ZnAl₂O₄, seven separations of O 1s from a metal's line, less the same in that metal's own oxide, were 92% (0.23 eV) off in r²SCAN, which misses that bar, though the sources themselves scatter by 0.1 to 0.3 eV. The shifts of metal–metal bonds in GaSe and InSe had the right sign and were 33% too small, but are too few for a test. No shift at a vacancy or a hydride was checked.", "series": "XPS shifts: added H atoms in amorphous In–Ga oxide (In:Ga = 1:5)", "cell": {"name": "cell 4, site 140", "atoms_with_no_defect": "In12 Ga60 O108", "side_Å": 13.06, "film's_density_g/cm³": 5.5}, "charge": "−1", "hydrogen_is": "H on metal", "atoms_within_4_Å_of_the_defect_or_described_below,_by_their_numbers_in_this_cell,_xyz_in_Å": "H 180: 0.00 0.00 0.00; Ga 37: -1.55 -0.36 1.01; In 2: 1.57 -1.14 0.17; O 139: -0.60 -2.05 1.23; O 146: -0.84 0.90 2.27; O 74: 0.53 -2.44 -1.26; O 177: 2.33 0.71 1.52; O 81: -2.85 0.71 0.06; O 130: -1.42 1.09 -2.41; Ga 16: 0.94 1.30 2.59; O 149: 2.86 0.26 -1.04; Ga 66: -1.08 -2.94 -0.40; O 140: -2.68 -1.87 -0.22; Ga 61: 3.00 1.86 -0.03; Ga 48: -3.02 0.58 -1.79; O 175: 1.87 -2.44 1.83; O 155: -2.80 -0.81 2.48", "about_this_form": ["This form came from a search for H on metal, which usually isn't the lowest at this charge: in r²SCAN a hydroxyl beside a metal–metal bond is often lower."], "atoms": [{"line": "O 1s of atom 177", "is": "the most changed O within 4 Å", "neighbours_(and_how_many_O_each_metal_has)": "Ga at 1.86 Å (4 O), Ga at 2.00 Å (5 O), Ga at 2.05 Å (5 O), In at 2.42 Å (6 O)", "from_the_defect_Å": 2.88, "in_the_perfect_film": "Ga at 1.80 Å (4 O), Ga at 1.88 Å (5 O), In at 2.18 Å (6 O)", "moved_from_there_Å": 0.86, "initial-state_shift_in_r²SCAN_eV": 0.73, "of_which_the_change_from_the_perfect_film_eV": 0.78, "shift_with_the_hole_eV": {"r²SCAN": 0.54, "LAK": 0.55, "HSE06": 0.54}}, {"line": "Ga 2p of atom 37", "is": "the nearest metal to an H on metal", "neighbours": "O at 1.93, 1.93, 1.95, 1.97 and 2.25 Å; H at 1.89 Å; nearest metal Ga at 2.97 Å", "from_the_defect_Å": 1.89, "in_the_perfect_film": "O at 1.83, 1.86, 1.88, 1.89 and 2.28 Å; nearest metal Ga at 3.06 Å", "moved_from_there_Å": 0.31, "initial-state_shift_in_r²SCAN_eV": 0.27, "of_which_the_change_from_the_perfect_film_eV": 0.33, "shift_with_the_hole_eV": {"r²SCAN": 0.05, "LAK": 0.09, "HSE06": 0.05}}], "other_atoms_within_4_Å": {"columns": "the atom (and its neighbours), its distance from the defect in Å, its initial-state shift in r²SCAN, and the change in that from the perfect film, in eV", "rows": ["In 2 (6 O and 1 H, was 6 O) 1.94 0.21 0.40", "O 139 (InGa3, was InGa2) 2.46 -0.54 -0.25", "O 146 (Ga3) 2.59 0.24 0.30", "O 74 (InGa2) 2.80 0.33 0.19", "O 81 (Ga3) 2.94 0.02 -0.16", "O 130 (Ga2) 3.01 -1.03 0.00", "Ga 16 (4 O) 3.05 0.31 0.54", "O 149 (InGa2) 3.06 -0.27 0.39", "Ga 66 (5 O) 3.16 -0.15 -0.06", "O 140 (Ga4) 3.28 -0.12 0.10", "Ga 61 (5 O) 3.53 0.01 0.20", "Ga 48 (4 O) 3.56 -0.15 0.06", "O 175 (InGa2) 3.58 -0.60 -0.10", "O 155 (Ga3) 3.82 0.16 0.00"]}, "initial-state_shifts_in_r²SCAN_of_the_cell's_108_O": {"mean_change_from_the_perfect_film_of_the_10_within_4_Å_eV": 0.12, "greatest_eV": {"here": 0.95, "at_the_same_sites_in_the_perfect_film": 1.01}, "number_over_+0.8_eV": {"here": 3, "at_the_same_sites_in_the_perfect_film": 3}}, "rough_addition_to_the_shifts_beside_the_defect_if_it_were_alone,_with_no_background_or_free_carriers,_as_a_point_charge_in_the_film's_calculated_static_permittivity_eV": -0.22, "mean_seconds_for_one_hole_on_16_vCPUs,_with_the_last_two_starting_from_r²SCAN's_orbitals": {"the start in PBEsol": 366, "r²SCAN": 472, "LAK": 562, "HSE06": 3752}, "run_times": ["r²SCAN ground state, with core levels and field gradients, in VASP, 2 runs (180 to 181 atoms): 542 to 686 s each on 16 vCPUs (AMD EPYC, Intel Xeon).", "single points with a core hole in r²SCAN, then LAK, then HSE06, in VASP, 2 runs (181 atoms): 5,077 to 5,232 s each on 16 vCPUs (AMD EPYC).", "LAK ground state, with core levels and field gradients, in VASP (181 atoms): 1,244 s on 16 vCPUs (AMD EPYC).", "HSE06 ground state, with core levels and field gradients, in VASP (181 atoms): 2,878 s on 16 vCPUs (AMD EPYC)."]}